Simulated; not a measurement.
{"formula": "C4H14F5N2Sc", "space_group": "Ibam", "property": "Seebeck coefficient against doping and temperature", "of": {"carriers": "electrons"}, "method": {"name": "Boltzmann equation at a constant relaxation time, on r²SCAN's bands with spin–orbit coupling and without rVV10", "program": "The DFT code and BoltzTraP2 26.3.1", "known_error": "In our only tests with gaps over 1 eV in r²SCAN, on three oxides and TiCoSb, whose gaps reach 2.2 eV, it fell short of all 14 measured coefficients, typically by a third."}, "notes": ["BoltzTraP2 interpolated the bands from 106 k-points that symmetry leaves distinct, and misses further points near the edges by about 1 meV.", "Each mass is that of one parabolic band with as many electrons and the same conductivity or Seebeck coefficient.", "While one sign of carrier conducts, the coefficient depends on how the relaxation time changes with energy, and not on its length. The second set of values has scattering in proportion to the density of states, which in doped crystals missed measurements by more, nearly always falling short, and sometimes had the wrong sign.", "Doping only moves the Fermi level in the static crystal's bands, which is crude at 10²¹ per cm³. Phonon drag and polarons are left out, and whether the crystal can be so doped or so heated isn't calculated.", "The remaining notes are on the crystal's structure and ground state.", "The gap in r²SCAN+rVV10 is typically 20 to 30% too narrow, by our tests."], "caution": "Some of these results are doubtful; see the notes after them.", "structure": {"cell": {"a": 9.098, "b": 11.274, "c": 8.245}, "sites": [["N", "8j", 0.2127, 0.2837, 0], ["H", "8j", 0.2041, 0.1936, 0], ["H", "16k", 0.0066, 0.3046, 0.1075], ["H", "16k", 0.1386, 0.5, 0.1065], ["H", "16k", 0.2309, 0.1887, 0.3967], ["Sc", "4a", 0, 0, 0.25], ["C", "8j", 0.064, 0.3373, 0], ["C", "8j", 0.0757, 0.4714, 0], ["F", "4c", 0, 0, 0], ["F", "16k", 0.1551, 0.1258, 0.2412]], "relaxed_in": "r²SCAN+rVV10", "starting_structure": "a measured one from the Crystallography Open Database"}, "values": {"net_doping_per_cm3": [1e+18, 1e+19, 1e+20, 1e+21], "seebeck_coefficient_microvolt_per_K": {"300 K": [-784, -586, -387, -186], "600 K": [-818, -620, -421, -219], "900 K": [-831, -633, -434, -232]}, "seebeck_coefficient_with_scattering_by_density_of_states_microvolt_per_K": {"300 K": [-813, -614, -417, -222], "600 K": [-852, -654, -455, -252], "900 K": [-854, -656, -457, -252]}, "seebeck_coefficient_by_axis_microvolt_per_K": {"a": {"300 K": [-698, -500, -300, -90], "600 K": [-773, -575, -378, -191], "900 K": [-913, -717, -521, -346]}, "b": {"300 K": [-698, -499, -300, -89], "600 K": [-750, -552, -353, -157], "900 K": [-849, -653, -457, -279]}, "c": {"300 K": [-786, -587, -389, -187], "600 K": [-819, -620, -422, -219], "900 K": [-831, -632, -434, -231]}}, "conductivity_over_relaxation_time_1e18_per_ohm_m_s": {"300 K": [0.0059, 0.059, 0.59, 5.8], "600 K": [0.0056, 0.057, 0.56, 5.6], "900 K": [0.0053, 0.053, 0.53, 5.2]}, "conductivity_over_relaxation_time_by_axis_1e18_per_ohm_m_s": {"a": {"300 K": [0.00011, 0.0011, 0.011, 0.075], "600 K": [5.6e-05, 0.00056, 0.0055, 0.046], "900 K": [5.7e-05, 0.00057, 0.0057, 0.055]}, "b": {"300 K": [0.00016, 0.0016, 0.016, 0.11], "600 K": [7.9e-05, 0.00079, 0.0077, 0.062], "900 K": [6.4e-05, 0.00064, 0.0063, 0.058]}, "c": {"300 K": [0.017, 0.17, 1.7, 17], "600 K": [0.017, 0.17, 1.7, 17], "900 K": [0.016, 0.16, 1.6, 16]}}, "fermi_level_above_the_conduction_band_bottom_eV": {"300 K": [-0.18, -0.12, -0.06, 0.0], "600 K": [-0.4, -0.28, -0.16, -0.03], "900 K": [-0.63, -0.45, -0.27, -0.08]}, "conductivity_mass_in_electron_masses": {"300 K": [4.8, 4.8, 4.8, 4.8], "600 K": [5.0, 5.0, 5.0, 5.0], "900 K": [5.3, 5.3, 5.3, 5.4]}, "seebeck_mass_in_electron_masses": {"300 K": [9.5, 9.5, 9.4, 8.5], "600 K": [6.2, 6.2, 6.1, 5.6], "900 K": [4.6, 4.6, 4.5, 4.2]}, "highest_power_factor_over_relaxation_time_1e10_W_per_m_K2_s": {"300 K": 20, "600 K": 27, "900 K": 28}, "doping_at_that_power_factor_per_cm3": {"300 K": 1e+21, "600 K": 1e+21, "900 K": 1e+21}, "seebeck_coefficient_at_that_power_factor_microvolt_per_K": {"300 K": -186, "600 K": -219, "900 K": -232}, "gap_of_these_bands_eV": 7.25}, "ground_state": {"method": "r²SCAN+rVV10", "program": "dft", "energy_above_hull_meV_per_atom": 45, "magnetic_order": "none"}, "notes_on_the_results": {"notes": ["The bands have a gap of 7.25 eV, against a gap of 7.26 eV without spin–orbit coupling.", "Within 0.3 eV of their bottom, the conduction bands have minima at Γ (one valley, shared by 2 bands).", "The values without an axis are for grains of all orientations side by side. It can conduct under 5% as well along a and along b as it does at best, so the coefficient there is of little use.", "The highest power factor is sought among the dopings of 10¹⁷ to 10²¹ per cm³ that give the coefficient the carriers' own sign, and leave the Fermi level within 0.5 eV of the gap. At 300, 600 and 900 K it is still rising at one of those limits."]}, "run_times": {"this_property": ["r²SCAN single point (52 atoms, 3×3×3 k-mesh): 13 s on 4 vCPUs (AMD EPYC).", "r²SCAN single point (52 atoms, 96 k-points): 10 s on 16 vCPUs (AMD EPYC).", "r²SCAN single point with band energies, 2 runs (52 atoms, 3×3×3 k-mesh): 10 s (bands at 28 k-points) and 12 s (bands at 56 k-points) on 16 vCPUs (AMD EPYC).", "r²SCAN+SOC single point with band energies, 2 runs (52 atoms, 3×3×3 k-mesh): 34 s (bands at 24 k-points) and 99 s (bands at 118 k-points) on 16 vCPUs (Intel Xeon).", "BoltzTraP2, band interpolation and Boltzmann transport (52 atoms, 32 bands, 106 irreducible k-points): 4 s on 4 vCPUs (AMD EPYC).", "BoltzTraP2, band interpolation and search for valleys (52 atoms, 32 bands, 106 irreducible k-points): 2 s on 4 vCPUs (AMD EPYC).", "Together these used 45 vCPU-minutes."]}}